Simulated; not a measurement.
{"formula": "Tl2Hg3S4", "space_group": "C2/c", "property": "lattice thermal conductivity", "of": {"temperature_K": 300}, "method": {"name": "the phonons' Boltzmann equation with three-phonon, four-phonon and isotope scattering, and wave-like tunnelling between branches, on forces from r²SCAN+rVV10", "program": "The DFT code, phono3py 4.13 and FourPhonon 1.3, with our own scripts for the force constants", "known_error": "In our test of r²SCAN near 300 K on 7 crystals with such strongly damped phonons, it was typically a factor of 1.4 from the measured value, and mostly too low."}, "notes": ["The conductivity is a mean over directions, for the perfect lattice as it is at 0 K, whether or not that survives to this temperature.", "The force constants were fitted to the forces in 78 randomly displaced supercells, with Born charges found by perturbation theory with r²SCAN.", "The strongest bonds set the cubic forces' share, which says little of a loosely held atom.", "The carriers' medians are weighted by the heat that each mode carries, and that of the free path needn't be the product of the other two. These medians follow whichever modes still carry the heat, so more scattering can raise them.", "Branches are counted from the lowest at each wavevector.", "The phonons' mesh has 350 wavevectors, and a listed mode's share of the heat is that of all its equivalent wavevectors together. The modes nearest Γ also stand for the longer waves that the mesh misses, so their shares, and those of the lowest frequencies, depend on the mesh. The four-phonon rates are sampled at random, so the lifetime and share of a mode that is scattered mostly that way can be far off.", "Tunnelling between branches is in the conductivity, and is left out of the shares of the heat and of the medians.", "An element's sites are numbered in the order in which the structure lists them.", "Wavevectors q are in the reciprocal axes of the conventional cell.", "The vibrations are calculated without spin–orbit coupling, which can shift them with such heavy atoms.", "The remaining notes are on the crystal's structure and ground state.", "The gap in r²SCAN+rVV10 is typically 20 to 30% too narrow, by our tests."], "caution": "Some of these results are doubtful; see the notes after them.", "values": {"conductivity_W_per_m_K": 0.52, "conductivity_by_axis_W_per_m_K": {"a": 0.53, "b": 0.61, "c": 0.45}, "principal_conductivities_W_per_m_K": [0.41, 0.53, 0.61], "isotopically_pure_conductivity_W_per_m_K": 0.52, "conductivity_in_100_nm_grains_W_per_m_K": 0.45, "conductivity_by_axis_within_one_100_nm_grain_W_per_m_K": {"a": 0.45, "b": 0.53, "c": 0.39}, "frequency_below_which_heat_is_carried_in_100_nm_grains_cm-1": {"50%": 23, "90%": 130}, "percent_of_heat_by_the_lowest_three_branches_in_100_nm_grains": 49, "lattice_thermal_diffusivity_mm2_per_s": 0.33, "isochoric_heat_capacity_MJ_per_m3_K": 1.55, "heat_carriers": {"median_free_path_nm": 16, "median_speed_km_per_s": 1.1, "median_lifetime_ps": 11, "percent_of_heat_capacity_that_carries_half_the_heat": 0.53}, "frequency_below_which_heat_is_carried_cm-1": {"50%": 19, "90%": 83}, "percent_of_heat_by_frequency_cm-1": {"0 to 20": 52, "20 to 40": 24, "40 to 60": 11, "60 to 80": 3, "80 to 100": 0, "100 to 120": 0, "120 to 140": 3, "140 to 160": 2, "over 160": 4}, "percent_of_heat_by_branch": {"1": 23, "2": 21, "3": 13, "4": 10, "5": 2, "6": 1, "7 to 54": 30}, "modes_that_carry_the_most_heat": [{"branch": 3, "at": "q = (0, 1/7, 0)", "equivalent_wavevectors": 2, "frequency_cm-1": 19, "speed_km_per_s": 2.5, "lifetime_ps": 16, "percent_of_heat": 3.2}, {"branch": 2, "at": "q = (1/5, 0, −1/5)", "equivalent_wavevectors": 2, "frequency_cm-1": 10, "speed_km_per_s": 1.4, "lifetime_ps": 60, "percent_of_heat": 2.8}, {"branch": 3, "at": "q = (0, 0, 1/5)", "equivalent_wavevectors": 2, "frequency_cm-1": 11, "speed_km_per_s": 1.9, "lifetime_ps": 31, "percent_of_heat": 2.5}, {"branch": 3, "at": "q = (1/5, 0, −1/5)", "equivalent_wavevectors": 2, "frequency_cm-1": 14, "speed_km_per_s": 2.0, "lifetime_ps": 25, "percent_of_heat": 2.4}, {"branch": 3, "at": "q = (1/5, 0, 0)", "equivalent_wavevectors": 2, "frequency_cm-1": 14, "speed_km_per_s": 2.1, "lifetime_ps": 23, "percent_of_heat": 2.4}, {"branch": 1, "at": "q = (0, 1/7, 0)", "equivalent_wavevectors": 2, "frequency_cm-1": 10, "speed_km_per_s": 1.3, "lifetime_ps": 46, "percent_of_heat": 2.3}, {"branch": 4, "at": "q = (1/5, 1/7, 0)", "equivalent_wavevectors": 4, "frequency_cm-1": 25, "speed_km_per_s": 2.1, "lifetime_ps": 10, "percent_of_heat": 2.1}, {"branch": 4, "at": "q = (1/5, 1/7, −1/5)", "equivalent_wavevectors": 4, "frequency_cm-1": 24, "speed_km_per_s": 1.9, "lifetime_ps": 12, "percent_of_heat": 2.1}], "heat_capacity_weighted_anharmonic_linewidth_percent_of_frequency": 5.2, "cubic_forces_at_classical_thermal_displacements_percent_of_harmonic": 24, "four_phonon_percent_of_heat_carrying_phonons_scattering": 20, "tunnelling_percent_of_conductivity": 29}, "structure": {"cell": {"a": 11.538, "b": 6.734, "c": 12.999, "beta": 114.91}, "sites": [["Tl", "8f", 0.1744, 0.0786, 0.0499], ["Hg", "4e", 0, 0.125, 0.25], ["Hg", "8f", 0.059, 0.3869, 0.6527], ["S", "8f", 0.0888, 0.3516, 0.4265], ["S", "8f", 0.1804, 0.1117, 0.7556]], "relaxed_in": "r²SCAN+rVV10", "starting_structure": "a measured one from the Crystallography Open Database"}, "ground_state": {"method": "r²SCAN+rVV10", "program": "dft", "energy_above_hull_meV_per_atom": 0, "magnetic_order": "none"}, "notes_on_the_results": {"notes": ["The direction of the lowest principal value lies 9° from the normal to a and b.", "The conductivity would be 20% higher without four-phonon scattering, and unchanged in the relaxation-time approximation.", "Our own correction for the longest sound waves, which phono3py's mesh samples poorly, gives 12% of the conductivity.", "The grains' walls are taken to scatter every phonon. The conductivity in grains includes 0.15 W/(m K) of tunnelling, which was calculated again with the walls' scattering added to the modes' widths. The values by axis within one grain include tunnelling.", "Tunnelling isn't calculated again for the mean values without four-phonon scattering and with one isotope of each element, but is held at 0.15 W/(m K).", "By the fitted force constants, the lowest optical mode at Γ is 20 cm⁻¹, with 64% of its kinetic energy on Hg (42% on Hg1 and 22% on Hg2) and 29% on Tl; and the lowest mode of the waves that double the cell, at q = (0, 0, 1/2), is 14 cm⁻¹, moving the atoms mostly along a, with 57% of its kinetic energy on Hg (32% on Hg2 and 25% on Hg1) and 33% on Tl. Under 40 cm⁻¹ the fit can be off by tens of cm⁻¹, and can hide a weak instability. A mode can be low because its atoms are heavy, so these shares needn't show which atom is held most loosely.", "At 300 K its phonons are strongly damped. Heat then also shifts their frequencies, which is left out, and can change the value by a third or more.", "A separate calculation of its harmonic spectrum, by frozen waves, found no imaginary mode at its own wavevectors."]}, "run_times": {"this_property": ["Drawing of randomly displaced supercells: 1 s on 4 vCPUs (AMD EPYC).", "r²SCAN+rVV10 single point, 82 runs: from 7 s (54 atoms, 6 k-points) to 58 s (90 atoms, 4 k-points) on 16 vCPUs, summing to 36 min.", "r²SCAN DFPT permittivity and Born charges with their ground state (18 atoms, 32 k-points, further k-points of its own for the field's response): 72 s on 16 vCPUs (AMD EPYC).", "phono3py and FourPhonon, phonon Boltzmann transport with three-phonon scattering and randomly sampled four-phonon processes, after a fit of force constants to given forces (18 atoms, 350 three-phonon q-points): 6.8 min on 16 vCPUs (AMD EPYC).", "Together these used 12 vCPU-hours."]}}